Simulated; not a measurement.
{"formula": "CaLaSeS", "space_group": "R3m", "property": "Bader charges", "method": {"name": "r²SCAN+rVV10, with Bader's analysis of the density", "program": "our DFT code", "known_error": "In our tests on over 100 crystals, our DFT code's and VASP's mean charges of an element differed by 0.01 e in the median, and by about 0.3 e at most, in perchlorates, where our DFT code's match a calculation with all the electrons."}, "notes": ["A Bader charge is not an oxidation state: in a salt it's usually smaller, and in an alloy it also counts how the atoms share the space.", "Our own script averages the atoms' charges, and gives any maximum of the density on a bond between two like atoms of a non-metal or metalloid to those atoms.", "Electrons between the atoms, as in an electride, count as an atom's unless the density has a maximum there."], "structure": {"cell": {"a": 4.128, "c": 20.652}, "sites": [["Ca", "3a", 0, 0, 0], ["La", "3a", 0, 0, 0.4927], ["Se", "3a", 0, 0, 0.2504], ["S", "3a", 0, 0, 0.742]], "relaxed_in": "r²SCAN+rVV10", "starting_structure": "a calculated one from the Alexandria database"}, "values": {"mean_charges_e": {"Ca": 1.46, "La": 1.6, "Se": -1.49, "S": -1.57}, "mean_basin_volumes_Å3": {"Ca": 13.6, "La": 23.0, "Se": 34.3, "S": 30.8}}, "ground_state": {"method": "r²SCAN+rVV10", "program": "our DFT code", "energy_above_hull_meV_per_atom": 71, "magnetic_order": "none"}, "run_times": {"this_property": ["Our DFT code, r²SCAN+rVV10 single point with Bader charges (4 atoms, 2,048 k-points): 35 s on 4 vCPUs (AMD EPYC)."]}}